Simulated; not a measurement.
{"formula": "YAgW2O8", "space_group": "C2/m", "property": "surface energy and band edges", "of": {"face": "(0 1 0)", "termination": "Y, with 2 O at 0.42 Å and W at 1.50 Å beneath it as cut"}, "method": {"name": "r²SCAN on a slab, with HSE06 for the band edges that are marked so", "program": "dft", "known_error": "In our tests on ten faces, ionisation energies were on average 0.4 eV off in HSE06 and 0.8 in r²SCAN, and up to 1.1 and 1.7 too low (MgO), and seven faces' affinities 0.3 and 0.4 eV off on average, and up to 0.9 and 1.2; the surface energy is untested."}, "notes": ["The band edges are the crystal's own, and leave out the face's states in the gap.", "The cut isn't flat, but goes round some atoms.", "The slab is bare and stoichiometric. A learned potential (PET-OMat) chose its cut and starting positions, from which r²SCAN relaxed it, with its middle held. A reconstruction may have been missed.", "The values leave out spin–orbit coupling.", "The remaining notes are on the crystal's structure and ground state.", "r²SCAN puts Cu's and Ag's filled d levels too high, so such a compound's gap is typically 0.8 to 1.5 eV too narrow, and can close."], "caution": "Some of these results are doubtful; see the notes after them.", "values": {"surface_energy_J_per_m2": 0.95, "ionisation_energy_eV": 5.22, "electron_affinity_eV": 1.89, "ionisation_energy_hse06_eV": 6.04, "electron_affinity_hse06_eV": 1.52, "gap_at_face_eV": 2.95, "filled_surface_states_above_valence_top_eV": 0.21, "empty_surface_states_below_conduction_bottom_eV": 0.17, "tensile_surface_stress_averaged_over_directions_N_per_m": -0.1, "outer_atoms_move_out_from_slab_middle_A": {"Y": -0.6}}, "structure": {"cell": {"a": 9.884, "b": 10.733, "c": 7.217, "beta": 127.24}, "sites": [["Ag", "4i", 0.1841, 0, 0.5166], ["Y", "4g", 0, 0.1941, 0], ["W", "4h", 0, 0.3334, 0.5], ["W", "4i", 0.2933, 0, 0.0301], ["O", "4i", 0.0596, 0, 0.8672], ["O", "4i", 0.4782, 0, 0.662], ["O", "8j", 0.0485, 0.2337, 0.3524], ["O", "8j", 0.1713, 0.3705, 0.0891], ["O", "8j", 0.2254, 0.3754, 0.7538]], "relaxed_in": "r²SCAN", "starting_structure": "a calculated one from the Materials Cloud three-dimensional crystals database, as copied in the data set Massive Atomic Diversity", "slab": {"atoms": 72, "thickness_A": 16.1, "surface_cell": {"a": 7.22, "b": 7.97, "gamma": 98.9}}}, "ground_state": {"method": "r²SCAN", "program": "dft", "energy_above_hull_meV_per_atom": 0, "magnetic_order": "none"}, "notes_on_the_results": {"notes": ["The surface stress isn't converged with thickness: a thinner slab gives 0.2 N/m.", "The cut breaks 14.1 Y–O (2.29 to 2.51 Å) bonds per nm², besides 7.0 Ag–O (2.75 Å) contacts, for the two new faces together.", "The remaining notes are on the crystal's structure and ground state.", "Learned potentials relaxed some other structures of this formula and put them higher, and DFT didn't calculate them, so one may still be lower."]}, "run_times": {"this_property": ["The learned potential PET-OMat, first guess at the structure, which DFT may not use (24 atoms): 15 s on 4 vCPUs (AMD EPYC).", "The learned potential PET-OMat, screening and relaxations of candidate slabs, 4 runs: from 2.5 min (at most 128 atoms, 1 face) to 23 min (at most 128 atoms, 14 faces) on 16 vCPUs (AMD EPYC), summing to 33 min.", "r²SCAN relaxation in a fixed cell, 8 runs (9 k-points, cell with vacuum): from 22 s (48 atoms, 8 steps) to 76 s (72 atoms, 9 steps) on 16 vCPUs, summing to 5.0 min.", "r²SCAN single point, 10 runs (cell with vacuum): from 6 s (48 atoms, 4 k-points) to 47 s (72 atoms, 9 k-points) on 16 vCPUs, summing to 3.4 min.", "r²SCAN single point, 5 runs: from 15 s (24 atoms, 36 k-points) to 40 s (48 atoms, 4 k-points, cell with vacuum) on 4 vCPUs (Intel Xeon), summing to 2.3 min.", "r²SCAN single point with band energies, 4 runs (72 atoms, 9 k-points, bands at 20 k-points, cell with vacuum): 30 to 95 s each on 16 vCPUs, summing to 3.9 min.", "r²SCAN single point with band energies (24 atoms, 3×3×3 k-mesh, bands at 1 k-point): 15 s on 4 vCPUs (Intel Xeon).", "HSE06 single point with band energies (24 atoms, 3×3×3 k-mesh, bands at 7 k-points): 39 s on 16 vCPUs (AMD EPYC).", "HSE06 single point, 4 runs (48 atoms, 4 k-points, cell with vacuum): 70 s to 1.8 min each on 16 vCPUs (Intel Xeon), summing to 5.4 min.", "Together these used 14 vCPU-hours.", "These runs were for 4 cuts of its faces together."]}}